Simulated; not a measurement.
{"property": "capture of carriers at a defect's level", "host": "crystalline InGaZnO₄, with Ga and Zn ordered in rows", "formula": "InGaZnO4", "space_group": "P2/m", "defect": "Sn on a site of In next to a vacancy of O", "symbol": "Sn_In–v_O", "level": "(+2/+1)", "lies_on": "site 2 of In's 2 kinds (6 O at a mean 2.19 Å in the crystal) and site 4 of O's 4 kinds (3 In and 1 Zn at a mean 2.12 Å in the crystal)", "series": ["Capture at the levels of Sn_In–v_O in crystalline InGaZnO₄, with Ga and Zn ordered in rows", "Capture at the (+2/+1) level of Sn_In in crystalline InGaZnO₄, with Ga and Zn ordered in rows, alone and with a neighbouring defect", "Capture at the (+2/+1) level of v_O in crystalline InGaZnO₄, with Ga and Zn ordered in rows, alone and with a neighbouring defect"], "method": "Every value is calculated by DFT, and not measured, in our plane-wave PAW DFT code. Each is under its method's name: the screened hybrid HSE06; DD-r²SCAN, which is r²SCAN with a share of 1/ε∞ = 0.247 of unscreened exact exchange; the middle-range hybrid HISS; or plain r²SCAN, whose gap is too narrow. The cell has 168 sites, on r²SCAN's lattice, with one mean-value k-point and smooth cutoffs centred on 510 eV (HSE06 and HISS) and 540 eV (DD-r²SCAN and r²SCAN). Each charge's start came from a search of many sites, shapes and spins in r²SCAN and HSE06, on an earlier build. HSE06 relaxed those starts. To find two states that a downhill path joins, one charge's structure is then given the other charge and relaxed. Each method relaxed both states at those spins, and followed each along the line through the minima, with closed shells kept unpolarised. Lower electronic states were searched for at both minima's structures, and not at the other points. The points take a looser SCF tolerance than the default, which moved a test's energy by under 0.2 meV. Where the carrier leaves its orbital on the defect, the difference of the two curves is extended as a straight line. Levels have Kumagai and Oba's correction (Phys. Rev. B 89, 195205), and count from that method's own band edges. The ions beyond the cell are added, as a second vibration that a point charge displaces, to the relaxation energies, Huang–Rhys factors, light, barriers and cross-sections. Cross-sections follow Alkauskas, Yan and Van de Walle (Phys. Rev. B 90, 075202), on each method's anharmonic curves. All take HSE06's electron–phonon coupling with the bands within 26 meV of the edge, uncorrected for the cell's charge, and a point charge's Sommerfeld factor at HSE06's harmonic mean mass. That analysis is by our own code. There is no spin–orbit coupling, dispersion term, vibrational entropy or narrowing of the gap by vibrations.", "lab_check": {"result": "This kind missed most of the marks that were set before it was compared with measurements. Only its levels passed. The figures are HSE06's, mostly for Si, Ge and GaN, and no gate oxide or silicon nitride was checked.", "levels": "Passed in HSE06 and DD-r²SCAN, and missed in the other two. 55 of 57 were found, and missed by 0.13 eV on average (10% of the gap), and by up to 0.67. DD-r²SCAN's missed by 0.13, HISS's by 0.18 and r²SCAN's by 0.28. Differences within a host missed by 0.14 eV, which is 90% of their mean size, though those over 0.2 eV had the right sign in 93% of pairs. The only three in oxides (Ga₂O₃ and ZnO) were all about 0.4 eV too shallow (34 to 71% of their depth). HSE06's gaps of GaN and AlN are 8% too narrow, and the other hybrids' 5 to 16% too wide. Oxides' gaps may be further off.", "relaxation_energies": "Missed. 20 were too large by 0.17 eV on average (53% of the measured mean), as an offset and not a factor, and the other hybrids' were larger still. In GaN about 0.07 eV of that comes from how the measured ones are defined. Changes within a host were good to 28%, and those over 0.1 eV had the right sign in 96% of pairs. Ten phonon energies were 37% too low, largely as they leave out the ions beyond the cell.", "light": "Missed. All 16 energies were too low, by 0.45 eV on average (17%; DD-r²SCAN's missed by 12% and HISS's by 11%) and by up to 1.3 in ZnO, though changes over 0.2 eV within a host all had the right sign. Ten widths in GaN were within 11% on average, but their order was unreliable.", "cross_sections": "Missed badly. 30 of 44 got a value. The 16 that release under three times their relaxation energy were off by a median factor of 10, and by up to 10⁵. The other 14 were off by a median factor of about 6,000, and by up to 10¹⁰ or more, nearly all too low, as were all 7 at attractive centres.", "barriers": "Missed. The cross-sections' own had a value for only 11, which missed by 0.02 eV on average, or as much as their size. Of the 16 classical barriers on the curves, 8 were under 0.1 eV, and the rest were 0.12 to 2.3 eV. So a high barrier or a small cross-section here doesn't show that the real capture is slow."}, "known_error": "A random sample, of 69 levels of 25 defects, was repeated in HSE06 in a cell about twice as large, at one k-point. In gaps over 2 eV the levels moved by 0.3% of the gap on average, the relaxation energies by 1.5% of their mean and the barriers by 5% of theirs. In narrower gaps those were 1.3%, 7% and 27%, the last mostly in a few cases. Cross-sections typically moved under twofold, but at worst by over 10⁵ (in Ge). By the later, fuller set of those repeats, about one in nine distances between the minima, and one in seven Huang–Rhys factors, moved by 10% or more. Searching 26 crossings in all coordinates changed their barriers by about 20% of their mean, and lowered 5 by over 0.1 eV. In a small cell, VASP's HSE06 repeated 172 sums of the two relaxation energies to 0.3% of their mean in the wider gaps, and to 0.5% in the narrower. In one more it ended in another electronic state, and was 55% higher. A barrier that rests on an extended curve is rough. Searching 61 defects again, with three times the random moves, found a lower state at 7 of their 183 stable charges (4%).", "definitions": "Q is the mass-weighted distance along the straight line from the higher charge's minimum (x = 0) to the lower's (x = 1). A charge's relaxation energy is its energy at the other's structure above its own minimum. Its phonon energy is from the cell's curvature along Q about that minimum, and its Huang–Rhys factor counts the phonons in its relaxation. A barrier on the curves is the least classical energy at which the two states meet, with the carrier at its band's edge. Tunnelling or a crossing off the line can make a real activation energy far lower, and a repulsive centre's field adds to it. Marcus's is (released − λ)²/4λ, for the mean relaxation energy λ, where the two are within twofold. A capture is inverted if it releases more than the final charge's relaxation energy. Light's energies are vertical ones, between the level and that band's edge. They're given where they lie in the gap and both charges keep the carrier on the defect, and don't show that it glows. A width is at half height, for a Gaussian. It takes one vibration along the line for all those in the cell, and so is narrower than they would give wherever soft and stiff ones both take part. A cross-section is for direct capture by many phonons alone, into one final structure, and is the coefficient over √(3kT/m), with the density-of-states mass. It leaves out capture through excited or hydrogen-like states, other vibrations, Auger capture and light, so a real one can be far larger. The carrier is taken to be in its band, though many oxides trap holes by themselves. A host's atom between the sites, with an empty site beside it, has sometimes just swung aside by about 1 Å, with its bonds whole. A small v is a vacancy.", "notes_with_values_in_HSE06_unless_they_name_another_method": ["Some of these results are doubtful; see the notes after them."], "band_gap_eV": {"HSE06": 3.02, "DD-r²SCAN": 4.08, "HISS": 4.04, "r²SCAN": 1.79}, "level_above_valence_band_eV": {"HSE06": 1.95, "DD-r²SCAN": 2.59, "HISS": 2.6, "r²SCAN": 1.0}, "distance_between_the_minima_u½Å": {"HSE06": 4.17, "DD-r²SCAN": 3.62, "HISS": 3.64, "r²SCAN": 4.99}, "longest_move_of_an_atom_Å": {"HSE06": 0.29, "DD-r²SCAN": 0.23, "HISS": 0.23, "r²SCAN": 0.46}, "part_of_each_relaxation_energy_from_ions_beyond_the_cell_eV": 0.26, "states": [{"charge": 2, "net_spin_μB": 1, "structure_in_HSE06": "One Sn lies on a 6-fold site of In, with 5 O at 2.04 to 2.14 Å. A 4-fold site of O is empty, 2.17 Å from the Sn.", "relaxation_energy_eV": {"HSE06": 1.04, "DD-r²SCAN": 1.11, "HISS": 1.21, "r²SCAN": 0.91}, "phonon_energy_meV": {"HSE06": 19, "DD-r²SCAN": 23, "HISS": 24, "r²SCAN": 16}, "Huang_Rhys_factor": {"HSE06": 45.0, "DD-r²SCAN": 41.0, "HISS": 43.0, "r²SCAN": 45.0}}, {"charge": 1, "net_spin_μB": 0, "structure_in_HSE06": "One Sn lies on a 6-fold site of In, with 5 O at 2.13 to 2.26 Å. A 4-fold site of O is empty, 1.95 Å from the Sn.", "relaxation_energy_eV": {"HSE06": 0.91, "DD-r²SCAN": 0.98, "HISS": 1.08, "r²SCAN": 0.79}, "phonon_energy_meV": {"HSE06": 20, "DD-r²SCAN": 23, "HISS": 24, "r²SCAN": 16}, "Huang_Rhys_factor": {"HSE06": 36.0, "DD-r²SCAN": 35.0, "HISS": 37.0, "r²SCAN": 36.0}}], "electron_capture": {"reaction": "Sn_In–v_O(+2) + e⁻ → Sn_In–v_O(+1)", "centre": "attractive", "energy_released_eV": {"HSE06": 1.07, "DD-r²SCAN": 1.5, "HISS": 1.45, "r²SCAN": 0.79}, "barrier_rests_on_an_extended_curve_in": "HSE06", "barrier_on_the_curves_eV": {"HSE06": 0.01, "HISS": 0.05, "r²SCAN": 0.0}, "Marcus's_barrier_eV": {"HSE06": 0.0, "DD-r²SCAN": 0.05, "HISS": 0.02, "r²SCAN": 0.0}, "emitted_light_eV": {"HSE06": 0.16, "DD-r²SCAN": 0.52, "HISS": 0.37}, "its_width_at_0_K_eV": {"DD-r²SCAN": 0.4}, "absorbed_light_that_frees_the_carrier_eV": {"HSE06": 2.11, "DD-r²SCAN": 2.61, "HISS": 2.66, "r²SCAN": 1.7}, "doubts_on_the_cross_section": "A value over 1.7e-13 cm² passes what s-wave scattering allows at 300 K, so it only shows that the capture is very fast.", "direct_multiphonon_cross_section_at_300_K_cm²": {"HSE06": 4.8e-12, "DD-r²SCAN": 3.6e-13, "HISS": 1.3e-12, "r²SCAN": 9.4e-12}, "its_range_among_the_hybrids_in_decades": 1.1, "in_HSE06": {"coupling_eV_per_u½Å": 0.13, "coupling_taken_at": "Sn_In–v_O(+1)", "Sommerfeld_factor_at_300_K": 14.0, "coefficient_at_300_K_cm³_per_s": 0.00011, "cross_section_cm²": {"150 K": 9.4e-12, "450 K": 3.1e-12}, "its_activation_energy_near_300_K_eV": -0.03}}, "hole_capture": {"reaction": "Sn_In–v_O(+1) + h⁺ → Sn_In–v_O(+2)", "centre": "repulsive", "energy_released_eV": {"HSE06": 1.95, "DD-r²SCAN": 2.59, "HISS": 2.6, "r²SCAN": 1.0}, "barrier_rests_on_an_extended_curve_in": "r²SCAN", "barrier_on_the_curves_eV": {"r²SCAN": 0.0}, "Marcus's_barrier_eV": {"HSE06": 0.24, "DD-r²SCAN": 0.57, "HISS": 0.46, "r²SCAN": 0.01}, "emitted_light_eV": {"HSE06": 0.91, "DD-r²SCAN": 1.48, "HISS": 1.39, "r²SCAN": 0.09}, "its_width_at_0_K_eV": {"HSE06": 0.43, "DD-r²SCAN": 0.46, "HISS": 0.48}, "absorbed_light_that_frees_the_carrier_eV": {"HSE06": 2.86, "DD-r²SCAN": 3.57, "HISS": 3.67}, "direct_multiphonon_cross_section_at_300_K_cm²": {"HSE06": 4.8e-22, "DD-r²SCAN": "under 1e-24", "HISS": 1.6e-24, "r²SCAN": 2.7e-19}, "in_HSE06": {"coupling_eV_per_u½Å": 0.0022, "coupling_taken_at": "Sn_In–v_O(+2)", "Sommerfeld_factor_at_300_K": 0.00055, "coefficient_at_300_K_cm³_per_s": 3.9e-15, "cross_section_cm²": {"150 K": 7.9e-24, "450 K": 5.2e-21}, "its_activation_energy_near_300_K_eV": 0.16}}, "agreement_between_methods": {"the_level_lies": {"in the gap's upper half": "HSE06, DD-r²SCAN, HISS and r²SCAN"}, "the_lower_barrier_on_the_curves_is": {"the electron's": "HSE06, DD-r²SCAN and HISS", "neither, within 0.05 eV or both too high": "r²SCAN"}, "the_electron's_capture_is": {"inverted": "HSE06, DD-r²SCAN and HISS", "not inverted": "r²SCAN"}, "the_hole's_capture_is": {"inverted": "HSE06, DD-r²SCAN, HISS and r²SCAN"}, "range_of_λ_among_the_hybrids_as_percent_of_its_mean": 16}, "atoms_in_HSE06": {"orbital_that_takes_the_carrier": "By Löwdin's projections at x = 0.5 and one k-point, which can make like atoms differ, it has 28% on Sn1 (mostly s), 8% on O3 (mostly p), 8% on O5 (mostly p), 6% on In1 (mostly p), 6% on In2 (mostly p) and 5% on O2 (mostly p), and 4% on the half of the atoms that is furthest from the defect.", "bonds_and_near_distances_that_change_most_Å_from_+2_to_+1": ["Zn1–Sn1 3.755 → 3.444", "In2–Sn1 3.443 → 3.246", "In1–Sn1 3.437 → 3.246", "O3–Sn1 2.126 → 2.258", "Zn2–O9 2.309 → 2.439", "O5–Sn1 2.136 → 2.259", "O1–Sn1 2.039 → 2.127", "O8–Zn3 2.425 → 2.343", "Ga1–O5 2.039 → 1.960"], "shortest_distances_between_a_vacancy's_neighbours_Å": ["In–Sn 3.44 → 3.25 (3.32 in the perfect crystal)", "In–Sn 3.44 → 3.25 (3.32 in the perfect crystal)", "In–In 3.52 → 3.45 (3.30 in the perfect crystal)", "Zn–Sn 3.75 → 3.44 (3.57 in the perfect crystal)", "In–Zn 3.77 → 3.76 (3.54 in the perfect crystal)", "In–Zn 3.87 → 3.76 (3.54 in the perfect crystal)"], "columns": "atom | place at x = 0, in Å from the defect's middle | move to x = 1, in Å | moments at x = 0 and 1, in μB | Bader charges likewise", "nearest_atoms": ["Sn1 | -0.83 -0.48 -0.50 | 0.14 0.09 0.17 | 0.29 0.00 | 2.06 1.61", "O1 | -2.37 -1.37 -1.50 | 0.09 0.06 0.08 | 0.00 0.00 | -1.31 -1.31", "O2 | -2.40 0.46 0.57 | -0.05 0.04 0.04 | 0.06 0.00 | -1.32 -1.33", "O3 | 0.80 -1.35 -1.55 | 0.03 -0.08 -0.09 | 0.09 0.00 | -1.31 -1.33", "O4 | -0.81 -2.32 0.58 | 0.01 -0.05 0.04 | 0.05 0.00 | -1.32 -1.33", "O5 | -0.78 1.36 -1.57 | -0.04 0.08 -0.07 | 0.08 0.00 | -1.31 -1.33", "Zn1 | 0.85 0.49 2.71 | -0.03 -0.01 -0.08 | 0.04 0.00 | 1.29 1.27", "In1 | 2.60 -0.52 -0.47 | -0.06 0.00 -0.10 | 0.07 0.00 | 1.89 1.86", "In2 | 0.84 2.52 -0.58 | -0.03 -0.06 0.01 | 0.07 0.00 | 1.88 1.85", "O6 | 2.42 1.39 -1.38 | 0.01 0.03 -0.06 | 0.03 0.00 | -1.28 -1.29", "O7 | 2.51 -0.39 2.44 | 0.01 -0.02 0.29 | 0.01 0.00 | -1.33 -1.34", "Zn2 | -2.47 -1.43 -3.54 | 0.03 0.02 0.10 | 0.00 0.00 | 1.36 1.35", "Ga1 | -0.80 1.45 -3.60 | -0.01 0.01 0.01 | 0.01 0.00 | 1.99 1.99", "O8 | 0.87 -3.28 -3.71 | 0.00 -0.03 -0.07 | 0.01 0.00 | -1.34 -1.34", "O9 | -2.54 -1.48 -5.85 | 0.00 0.00 -0.03 | 0.00 0.00 | -1.33 -1.34", "Zn3 | 0.80 -3.33 -6.13 | 0.01 -0.01 0.01 | 0.00 0.00 | 1.36 1.36"]}, "curves_in_HSE06": {"columns": "x | Q in u½Å | the cell's energy in eV above its own minimum, of Sn_In–v_O(+2) | of Sn_In–v_O(+1). Brackets mark a point that the curve leaves out, as one charge's electrons are changing their state there or before it, and a dash one that wasn't obtained.", "points": ["-2.21 | -9.23 | 2.876 | –", "-1.61 | -6.70 | 1.385 | (2.654)", "-0.95 | -3.95 | 0.549 | (1.741)", "-0.43 | -1.79 | 0.128 | (1.145)", "0.00 | 0.00 | 0.000 | 0.652", "0.25 | 1.04 | 0.047 | 0.396", "0.50 | 2.08 | 0.190 | 0.188", "0.75 | 3.12 | 0.432 | 0.050", "1.00 | 4.17 | 0.775 | 0.000", "1.43 | 5.94 | 1.594 | 0.165", "1.80 | 7.50 | 2.566 | 0.629", "2.16 | 9.00 | (3.621) | 1.442", "2.50 | 10.41 | – | 2.669"]}, "host_crystal": {"primitive_cell_Å": ["6.6346 0.0248 0.0275", "-1.6479 2.8543 0.0000", "1.6985 0.9806 8.6074"], "supercell_matrix": [[-2, -3, 1], [0, 3, -1], [-1, -3, -1]], "nearest_image_Å": 13.2, "means_over_directions_in_r²SCAN": {"optical_permittivity": 4.05, "static_permittivity": 11.9, "mean_longitudinal_optical_phonon_meV": 70}, "masses_of_one_band_and_valley_in_HSE06": {"electron": {"density_of_states": 0.25, "harmonic_mean": 0.25}, "hole": {"density_of_states": 2.1, "harmonic_mean": 1.7}}}, "notes_on_the_results": {"notes_with_values_in_HSE06_unless_they_name_another_method": ["Sn_In–v_O(+2) is never the lowest charge (a negative U), by at least 0.22 eV: +3 and +1 are equal at 2.17 eV from the valence band's edge, though their lowest states and its own aren't all on one kind of site.", "In the search for starts this pair at +2 and +1 lay above its separated parts at every Fermi level, so there it isn't bound, and would last only while they can't move."]}, "run_times": ["HSE06 relaxation and search for lower electronic states in our DFT code, 3 runs (167 atoms): 243 to 1,789 s each on 32 vCPUs (AMD EPYC, Intel Xeon).", "HSE06 in our DFT code: both charges' relaxations, the points of both curves, and the searches for lower electronic states (167 atoms): 7,674 s on 32 vCPUs (Intel Xeon).", "HSE06 relaxation of the perfect supercell, and band edges in the primitive cell, in our DFT code (168 atoms): 20 s on one H200.", "HSE06 electron–phonon couplings with the band edges in our DFT code (167 atoms): 5,430 s on 32 vCPUs (Intel Xeon).", "DD-r²SCAN in our DFT code: both charges' relaxations, the points of both curves, and the searches for lower electronic states (167 atoms): 10,265 s on 32 vCPUs (Intel Xeon).", "DD-r²SCAN relaxation of the perfect supercell, and band edges in the primitive cell, in our DFT code (168 atoms): 27 s on one H200.", "HISS in our DFT code: both charges' relaxations, the points of both curves, and the searches for lower electronic states (167 atoms): 5,655 s on 32 vCPUs (Intel Xeon).", "HISS relaxation of the perfect supercell, and band edges in the primitive cell, in our DFT code (168 atoms): 41 s on one H200.", "r²SCAN in our DFT code: both charges' relaxations, the points of both curves, and the searches for lower electronic states (167 atoms): 1,671 s on 32 vCPUs (Intel Xeon).", "r²SCAN relaxation of the perfect supercell, and band edges in the primitive cell, in our DFT code (168 atoms): 18 s on 32 vCPUs (AMD EPYC)."]}